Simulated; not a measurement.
{"formula": "AgGeF5", "space_group": "C2/c", "property": "Seebeck coefficient against doping and temperature", "of": {"carriers": "electrons"}, "method": {"name": "Boltzmann equation at a constant relaxation time, on HSE06's bands with spin–orbit coupling, as our own script fitted them to its levels and r²SCAN's", "program": "The DFT code and BoltzTraP2 26.3.1", "known_error": "In our only tests with gaps over 1 eV in r²SCAN, on three oxides and TiCoSb, whose gaps reach 2.2 eV, it fell short of all 14 measured coefficients, typically by a third."}, "notes": ["BoltzTraP2 interpolated the bands from 150 k-points that symmetry leaves distinct, and misses further points near the edges by about 1 meV.", "Each mass is that of one parabolic band with as many electrons and the same conductivity or Seebeck coefficient.", "The values without an axis are for grains of all orientations side by side. In so low a symmetry the axes are the conductivity's principal ones, which are found anew at each doping and temperature.", "While one sign of carrier conducts, the coefficient depends on how the relaxation time changes with energy, and not on its length. The second set of values has scattering in proportion to the density of states, which in doped crystals missed measurements by more, nearly always falling short, and sometimes had the wrong sign.", "The highest power factor is sought among the dopings of 10¹⁷ to 10²¹ per cm³ that give the coefficient the carriers' own sign, and leave the Fermi level within 0.5 eV of the gap.", "Doping only moves the Fermi level in the static crystal's bands, which is crude at 10²¹ per cm³. Phonon drag and polarons are left out, and whether the crystal can be so doped or so heated isn't calculated.", "The remaining notes are on the crystal's structure and ground state.", "r²SCAN puts Cu's and Ag's filled d levels too high, so such a compound's gap is typically 1 to 2 eV too narrow, and can close."], "caution": "Some of these results are doubtful; see the notes after them.", "values": {"net_doping_per_cm3": [1e+18, 1e+19, 1e+20, 1e+21], "seebeck_coefficient_microvolt_per_K": {"300 K": [-416, -224, -74, null], "600 K": [-506, -310, -133, null], "900 K": [-559, -362, -176, null]}, "seebeck_coefficient_with_scattering_by_density_of_states_microvolt_per_K": {"300 K": [-367, -181, -50, null], "600 K": [-459, -264, -97, null], "900 K": [-511, -315, -135, null]}, "seebeck_coefficient_by_axis_microvolt_per_K": {"best conducting": {"300 K": [-416, -224, -74, null], "600 K": [-506, -310, -133, null], "900 K": [-559, -362, -176, null]}, "second": {"300 K": [-416, -224, -74, null], "600 K": [-506, -310, -133, null], "900 K": [-559, -362, -176, null]}, "third": {"300 K": [-416, -224, -74, null], "600 K": [-506, -310, -132, null], "900 K": [-558, -361, -175, null]}}, "conductivity_over_relaxation_time_1e18_per_ohm_m_s": {"300 K": [0.051, 0.51, 5.0, null], "600 K": [0.05, 0.5, 4.9, null], "900 K": [0.049, 0.49, 4.8, null]}, "conductivity_over_relaxation_time_by_axis_1e18_per_ohm_m_s": {"best conducting": {"300 K": [0.053, 0.53, 5.2, null], "600 K": [0.052, 0.52, 5.2, null], "900 K": [0.052, 0.52, 5.1, null]}, "second": {"300 K": [0.051, 0.51, 5.0, null], "600 K": [0.05, 0.5, 4.9, null], "900 K": [0.049, 0.49, 4.9, null]}, "third": {"300 K": [0.048, 0.48, 4.7, null], "600 K": [0.048, 0.47, 4.7, null], "900 K": [0.047, 0.47, 4.6, null]}}, "fermi_level_above_the_conduction_band_bottom_eV": {"300 K": [-0.06, 0.01, 0.14, null], "600 K": [-0.17, -0.05, 0.12, null], "900 K": [-0.31, -0.13, 0.1, null]}, "conductivity_mass_in_electron_masses": {"300 K": [0.55, 0.55, 0.57, null], "600 K": [0.56, 0.56, 0.57, null], "900 K": [0.57, 0.57, 0.58, null]}, "seebeck_mass_in_electron_masses": {"300 K": [0.55, 0.55, 0.55, null], "600 K": [0.55, 0.55, 0.55, null], "900 K": [0.55, 0.55, 0.56, null]}, "highest_power_factor_over_relaxation_time_1e10_W_per_m_K2_s": {"300 K": 3.1, "600 K": 8.7, "900 K": 16}, "doping_at_that_power_factor_per_cm3": {"300 K": 4e+19, "600 K": 1e+20, "900 K": 2e+20}, "seebeck_coefficient_at_that_power_factor_microvolt_per_K": {"300 K": -129, "600 K": -133, "900 K": -136}, "gap_of_these_bands_eV": 4.25}, "structure": {"cell": {"a": 8.559, "b": 9.719, "c": 6.117, "beta": 125.13}, "sites": [["Ag", "4e", 0, 0.1296, 0.25], ["Ge", "4c", 0.25, 0.25, 0], ["F", "4e", 0, 0.6821, 0.25], ["F", "8f", 0.1588, 0.0887, 0.0122], ["F", "8f", 0.2378, 0.3068, 0.2651]], "relaxed_in": "r²SCAN", "starting_structure": "a calculated one from the Alexandria database"}, "ground_state": {"method": "r²SCAN", "program": "dft", "energy_above_hull_meV_per_atom": 0, "magnetic_order": "none"}, "notes_on_the_results": {"notes": ["The bands are r²SCAN's, corrected by a fit to HSE06's own levels at 40 k-points. Near the edges the fit misses a point that is left out of it by about 1 meV, on average.", "The bands have a gap of 4.25 eV, against a gap of 2.71 eV in r²SCAN with spin–orbit coupling.", "Within 0.3 eV of their bottom, the conduction bands have minima at Γ (one valley).", "A null Seebeck coefficient at one doping is where the Fermi level would lie over 0.5 eV beyond the gap, which wasn't calculated."]}, "run_times": {"this_property": ["r²SCAN+SOC single point with band energies, 5 runs (14 atoms, 48 k-points): from 11 s (bands at 10 k-points) to 35 s (bands at 88 k-points) on 16 vCPUs (Intel Xeon), summing to 96 s.", "Gaussian-process model of a hybrid's correction to the bands, 3 runs: 1 s each on 4 vCPUs (AMD EPYC), summing to 3 s.", "HSE06+SOC single point with band energies, 3 runs (14 atoms, 3×3×3 k-mesh, light settings): from 80 s (bands at 12 k-points) to 1.8 min (bands at 9 k-points) on 16 vCPUs (Intel Xeon), summing to 4.8 min.", "BoltzTraP2, band interpolation and Boltzmann transport (14 atoms, 11 bands, 150 irreducible k-points): 5 s on 4 vCPUs (AMD EPYC).", "BoltzTraP2, band interpolation and search for valleys (14 atoms, 11 bands, 150 irreducible k-points): 2 s on 4 vCPUs (AMD EPYC).", "Together these used 1.7 vCPU-hours."]}}